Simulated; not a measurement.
{"formula": "Y2Pt2Sn", "space_group": "C2/c", "property": "relaxed structure and formation energy", "method": {"name": "r²SCAN", "program": "our DFT code", "known_error": "On alloys and other crystals with few anions or none in our tests, it missed measured formation enthalpies by 0.05 eV per atom and volumes by 1.5% on average. Its competing phases and elements may have used any of our builds. Put on one zero, their energies agreed within 0.13 meV per atom in nine of ten, but about one magnetic run in fifty ended in another state."}, "notes": ["A learned potential took the relaxation's first steps, and DFT finished it. No distortion of lower symmetry was looked for, except any that an order of spins or orbitals brings, so the crystal may be unstable against one.", "The values with spin–orbit coupling rest on a further run, with no atom moved. All the others leave it out. In our tests on six compounds, our DFT code and VASP differed by 0.01 eV per atom on average in the coupling's effect on the formation energy.", "The hull is built from a list of measured and predicted phases of these elements, in the same method. Most of those were relaxed by a learned potential and then loosely by DFT, which in a few left the potential's cell as it was.", "In our tests the cohesive energies of 22 transition metals missed by 0.4 eV per atom on average, and a compound carries its elements' errors in proportion.", "The states at the Fermi level are averaged over about 0.1 eV.", "The formation energy is relative to hcp Y (ferromagnetic in r²SCAN, unlike the real metal; the moments lower that metal by about 40 meV per Y atom), fcc Pt and grey Sn.", "r²SCAN puts grey tin, the reference for Sn, about 0.1 eV per atom too far below white tin, the metal (against the real difference in Mehl et al., arXiv:2010.07168). So a metal's formation energy can be about 0.1 eV too high for each Sn atom, as our fit to measured intermetallics also finds, with a wide scatter. That changes its energy above the hull only where elemental Sn is a competing phase."], "structure": {"cell": {"a": 9.972, "b": 5.572, "c": 8.155, "beta": 105.46}, "sites": [["Y", "8f", 0.1512, 0.1537, 0.1522], ["Pt", "8f", 0.1344, 0.3676, 0.4952], ["Sn", "4e", 0, 0.6869, 0.25]], "relaxed_in": "r²SCAN", "before_relaxation": {"source": "a calculated one from the Alexandria database", "space_group": "C2/c", "cell": {"a": 10.028, "b": 5.608, "c": 8.179, "beta": 105.65}, "sites": [["Y", "8f", 0.1521, 0.1527, 0.1523], ["Pt", "8f", 0.134, 0.3678, 0.4945], ["Sn", "4e", 0, 0.6916, 0.25]]}}, "values": {"formation_energy_eV_per_atom": -1.181, "energy_above_hull_meV_per_atom": 69, "cohesive_energy_eV_per_atom": 5.75, "band_gap_eV": 0.0, "states_at_fermi_level_per_eV_per_atom": 0.54, "unenhanced_sommerfeld_coefficient_mJ_per_K2_per_mol_of_atoms": 1.28, "density_g_per_cm3": 10.44, "volume_Å3_per_atom": 21.84, "magnetic_order": "none", "formation_energy_with_spin_orbit_eV_per_atom": -1.161, "band_gap_with_spin_orbit_eV": 0.0, "states_at_fermi_level_with_spin_orbit_per_eV_per_atom": 0.54, "dimensions_of_bonding": 3, "is_polar": false, "nearest_neighbours_Å": {"Pt–Pt": 2.63, "Pt–Sn": 2.74, "Y–Pt": 2.94}, "neighbours": {"Y": "6 Pt at 2.94 to 3.16 Å, 4 Sn at 3.21 to 3.52 Å and 5 Y (2 at 3.54, 1 at 3.72 and 2 at 3.77 Å)", "Pt": "2 Pt at 2.63 and 3.08 Å, 2 Sn at 2.74 and 2.77 Å and 6 Y at 2.94 to 3.16 Å", "Sn": "4 Pt (2 at 2.74 and 2 at 2.77 Å) and 6 Y (2 at 3.21, 2 at 3.34 and 2 at 3.36 Å) [2 more Y at 3.52 Å]"}, "lowest_mixture_of_other_formulas": [{"formula": "YPtSn", "space_group": "P-62m", "share_of_atoms": 0.6, "formation_energy_eV_per_atom": -1.183, "structure_is_by_analogy": true}, {"formula": "YPt", "space_group": "Pnma", "share_of_atoms": 0.4, "formation_energy_eV_per_atom": -1.351, "structure_is_from": "the Materials Project"}], "energy_above_that_mixture_meV_per_atom": 69}, "notes_on_the_results": {"notes": ["Another structure of this formula, one built by analogy with a form of Y₂Ni₂Sn, in space group Immm, lies 14 meV per atom above the crystal.", "No lower state came from starting with parallel or opposed spins."]}, "run_times": {"relaxation_and_ground_state": ["The learned potential PET-MAD, first guess at the structure, which DFT may not use (10 atoms): 14 s on 4 vCPUs (Intel Xeon).", "Our DFT code, r²SCAN single point, 2 runs (10 atoms): 7 s (192 k-points, light settings) and 21 s (48 k-points, spin-polarised) on 4 vCPUs.", "Our DFT code, r²SCAN single point, 9 runs: from 5 s to 34 s (both of those: 10 atoms, 192 k-points, spin-polarised, light settings) on 16 vCPUs, summing to 2.3 min.", "Our DFT code, r²SCAN relaxation (10 atoms, 192 k-points, 6 steps): 42 s on 16 vCPUs (Intel Xeon).", "Our DFT code, r²SCAN single point with band energies (10 atoms, 200 k-points, bands at 297 k-points): 20 s on 16 vCPUs (Intel Xeon).", "Our DFT code, r²SCAN single point with density of states (10 atoms, 98 k-points, 784-point k-mesh for the density of states): 7 s on 16 vCPUs (AMD EPYC).", "Our DFT code, r²SCAN+SOC single point with density of states (10 atoms, 98 k-points, 784-point k-mesh for the density of states): 38 s on 16 vCPUs (Intel Xeon).", "Together these used 68 vCPU-minutes."]}}